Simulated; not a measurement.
{"material": "amorphous SiO₂/largely crystalline HfO₂ with an oxide layer of 50% Ag and 50% Lu, at 10.9×10¹⁴ cations/cm²", "family": "thinner and thicker dipole layers between amorphous silica and largely crystalline hafnia", "design": {"dopant": "Lu", "codopant": "Ag", "share": 50, "cations": 12}, "added_cations_1e14_per_cm2": {"Ag": 5.44, "Lu": 5.44}, "method": "Learned potentials made this structure. NEP89 quenched the two films, and PET-MAD relaxed them, and then, with every mass set to 25 u, melted the middle of the stack at 5000 K, held it at 3200 K for 4.5 ps, cooled it to 1400 K in 9 ps and then to 100 K, and relaxed it. r²SCAN at 500 eV (PAW, Γ point, dipole correction) then relaxed it for up to 12 steps, towards 0.12 eV/Å. Atoms tagged 0 stayed where the potentials put them, and those tagged 2 moved as one body. The undoped stacks' and crystalline oxides' values were calculated beforehand in the DFT code, with the same PAW files. A threshold shift is the vacuum step of a blank, which is the same stack with a layer of HfO₂, less this stack's. The blank's layer has as many cations as this one. What HSE06 adds to the blank is taken from a blank with eight. No cell was tested for whether bonds still join the silica to the hafnia.", "check_against_measurements": "At this dose the method failed its check. With La, Al and Y, mean shifts from the blank were 0.37 V off, where predicting no shift gives 0.29, though the three came out in the measured order. From the stack with no layer, which wasn't the check's zero, they were 0.20 V off. The measured values were interpolated or scaled from other doses, and the other elements and quantities are unchecked at this one. No measured shift was compared for Ag. No measured shift was compared for Lu.", "limits": "There is no silicon channel, gate metal or fixed charge, and the layer was put at the interface by hand. The potentials have no explicit long-range electrostatics. PET-MAD's energies favour large dipoles more than r²SCAN's do, so it probably exaggerates differences between layers. The slab's free faces can set its gap. The melt's height is fixed by an assumed volume for each oxide, which the added thickness mostly repeats.", "note": "This is one small glass. Its step scatters from glass to glass by 0.6 to 1.2 V, depending on the layer, so only the mean of many is a prediction. A state's shares are as the DFT code divides it among the atoms, and another division would give other shares.", "zero_of_the_shifts": "The blank only adds HfO₂ to HfO₂, which should shift nothing, yet its vacuum step lies 0.41 ± 0.05 V from that of the stack with no layer, for an unknown cause. So the zero of these shifts is unsure by about that much, and those from the blank were mostly more negative than the measured ones.", "threshold_shift_of_all_cells_V": {"mean": -1.001, "standard_error": 0.092, "cells": 122, "mean_from_the_stack_with_no_layer": -0.573}, "r2SCAN": {"vacuum_step_hafnia_less_silica_eV": -0.469, "slab_gap_eV": 2.738, "highest_filled_state_shares": {"O": 0.51, "Si": 0.01, "Hf": 0.02, "Ag": 0.44, "Lu": 0.02}, "lowest_empty_state_shares": {"O": 0.46, "Si": 0.05, "Hf": 0.01, "Ag": 0.43, "Lu": 0.05}, "threshold_shift_V": -1.853, "largest_force_left_eV_per_angstrom": 0.108, "dopants": {"Ag": {"effective_coordination_number": 2.56, "oxygen_bond_angstrom": 2.224, "share_of_its_oxygens_on_Si": 0.8, "share_of_its_oxygens_on_Hf": 0.2}, "Lu": {"effective_coordination_number": 4.73, "oxygen_bond_angstrom": 2.187, "share_of_its_oxygens_on_Si": 0.48, "share_of_its_oxygens_on_Hf": 0.48}}, "Si_O_Si_bridges": 42, "oxygens_on_one_Si": 12, "O_O_bonds": 0}, "structure_from_the_learned_potentials": {"cell_angstrom": [10.5, 10.5, 30.0], "elements": "O O O O O Si Si O Si Si Si Si O O O O O O Si O O O Si O Si Si O Si Si O O O O O O Si O O O O Si O O O O Si Si Si O O O Si Si Si O O O O O O O Si O O O Si O O Si Si O O Hf Hf O Hf Hf O Hf O O O O O Hf O O O O Hf O O Hf Hf Hf Hf Hf O Hf O O Hf Hf O O O O O O O O Hf O O Hf O Hf O O O O O Hf O O Hf O O O O O Hf O O O O Hf O Hf O O O Hf O Ag O Lu Ag O O Lu O Ag O O O O O Lu Lu Ag O O Ag Lu Ag Lu O", "tags": "111000101010110100111100010011000101110011101011010100111101110001110000212121122211121111122121111122212111222222222221211111122122211121121222111111111111111111111111", "positions_angstrom": [[7.409, 0.487, 10.065], [1.327, 7.761, 9.929], [9.718, 6.468, 13.572], [3.056, 2.138, 5.377], [9.836, 2.84, 7.67], [6.588, 8.017, 8.627], [8.95, 6.679, 12.182], [6.633, 6.939, 7.422], [2.788, 8.217, 9.409], [5.746, 5.693, 6.934], [7.459, 2.185, 13.586], [9.728, 3.36, 6.115], [9.878, 9.748, 10.293], [1.263, 2.186, 13.681], [7.892, 8.933, 8.472], [2.099, 10.445, 11.136], [4.562, 0.267, 6.544], [6.863, 2.815, 7.61], [6.776, 7.435, 11.735], [1.867, 5.27, 10.779], [6.789, 2.155, 12.072], [6.374, 7.486, 10.159], [1.737, 2.535, 6.211], [1.404, 1.349, 7.287], [3.181, 6.99, 6.79], [0.774, 6.216, 10.086], [0.522, 5.616, 8.619], [4.098, 9.515, 7.411], [9.858, 6.912, 15.163], [3.665, 9.514, 13.077], [2.936, 9.624, 8.563], [5.341, 8.984, 8.3], [10.031, 4.957, 6.241], [9.974, 5.49, 15.971], [1.696, 6.51, 6.389], [0.503, 0.283, 10.89], [3.731, 8.481, 10.712], [3.618, 6.923, 14.155], [3.284, 7.019, 8.425], [5.412, 4.876, 8.296], [3.604, 9.91, 11.49], [0.528, 1.554, 9.832], [7.438, 5.949, 12.117], [1.871, 3.975, 6.979], [10.169, 0.445, 15.032], [6.883, 3.196, 6.015], [10.315, 1.365, 13.728], [2.384, 2.75, 14.803], [3.531, 8.483, 6.288], [10.378, 0.582, 12.328], [0.426, 2.668, 5.255], [4.458, 8.29, 13.877], [5.512, 3.273, 8.41], [0.095, 1.511, 8.242], [9.89, 6.259, 10.943], [8.241, 8.166, 11.96], [7.231, 0.662, 14.104], [9.089, 2.451, 13.562], [6.562, 4.777, 5.886], [4.882, 0.414, 11.18], [0.859, 7.575, 15.348], [8.614, 10.126, 9.304], [9.449, 0.382, 8.145], [4.343, 6.039, 6.21], [8.344, 2.953, 5.407], [6.21, 1.366, 10.774], [5.618, 2.574, 9.859], [5.672, 7.9, 12.82], [0.892, 5.282, 7.081], [4.426, 1.811, 6.168], [4.299, 2.592, 7.591], [5.72, 2.302, 5.32], [7.45, 1.916, 24.315], [0.448, 2.874, 20.588], [2.197, 0.772, 24.734], [0.5, 8.08, 20.619], [3.949, 1.922, 24.315], [7.533, 4.099, 18.972], [9.218, 0.257, 19.415], [2.194, 6.026, 24.742], [0.446, 3.175, 22.736], [9.197, 8.465, 24.684], [5.718, 7.046, 20.848], [9.189, 9.544, 21.046], [3.898, 2.869, 20.588], [5.702, 0.772, 24.738], [9.198, 10.167, 17.478], [4.15, 9.488, 18.876], [2.172, 1.767, 20.786], [7.471, 2.873, 20.631], [5.675, 1.803, 20.812], [0.444, 5.701, 22.928], [3.944, 7.176, 24.312], [2.154, 0.277, 19.293], [9.197, 9.833, 23.206], [5.688, 5.515, 19.322], [7.423, 8.133, 20.658], [5.793, 4.318, 21.031], [9.188, 5.578, 19.564], [7.505, 6.659, 19.098], [9.194, 6.024, 24.745], [0.446, 1.918, 24.315], [5.698, 9.837, 23.209], [5.971, 0.96, 17.086], [5.696, 6.028, 24.742], [2.282, 9.582, 20.99], [5.667, 9.607, 21.073], [2.29, 7.076, 20.757], [7.449, 0.45, 22.917], [5.696, 3.214, 24.689], [9.198, 3.21, 24.698], [2.196, 9.839, 23.206], [2.194, 8.467, 24.678], [0.446, 8.427, 22.725], [7.447, 7.173, 24.314], [0.446, 0.454, 22.92], [9.196, 4.583, 23.223], [7.456, 3.173, 22.736], [5.693, 8.468, 24.684], [0.504, 9.357, 19.087], [3.948, 8.428, 22.726], [0.418, 1.442, 19.005], [2.346, 5.634, 19.246], [3.969, 4.237, 19.164], [9.234, 1.793, 20.903], [5.747, 0.353, 19.38], [2.372, 5.754, 17.282], [7.452, 8.422, 22.728], [3.946, 5.7, 22.929], [2.092, 4.305, 20.971], [3.95, 0.454, 22.922], [5.697, 4.588, 23.22], [2.199, 3.213, 24.69], [3.921, 1.445, 18.954], [9.174, 4.316, 21.108], [0.12, 4.095, 18.933], [0.445, 7.175, 24.312], [7.517, 1.445, 19.123], [4.024, 8.21, 20.536], [9.196, 0.767, 24.736], [9.189, 7.038, 20.965], [7.449, 5.7, 22.928], [2.194, 4.586, 23.219], [3.949, 3.176, 22.733], [7.583, 7.929, 17.275], [0.398, 6.596, 19.157], [7.921, 0.471, 16.105], [1.363, 3.564, 11.936], [2.089, 10.376, 17.222], [5.809, 5.136, 17.264], [0.369, 9.429, 16.51], [8.876, 8.099, 15.594], [5.007, 1.015, 13.898], [6.696, 3.217, 14.597], [4.07, 6.779, 19.027], [7.3, 9.417, 19.114], [1.485, 3.374, 15.98], [4.802, 8.902, 15.347], [10.194, 3.588, 16.938], [1.992, 5.675, 15.38], [2.939, 6.136, 12.325], [8.496, 2.452, 16.557], [3.387, 1.579, 15.254], [5.028, 6.957, 16.509], [6.595, 3.206, 16.972], [5.235, 4.767, 13.995], [4.064, 0.047, 16.626], [3.062, 4.071, 14.155]]}, "structure_after_r2SCAN": {"cell_angstrom": [10.5, 10.5, 30.0], "elements": "O O O O O Si Si O Si Si Si Si O O O O O O Si O O O Si O Si Si O Si Si O O O O O O Si O O O O Si O O O O Si Si Si O O O Si Si Si O O O O O O O Si O O O Si O O Si Si O O Hf Hf O Hf Hf O Hf O O O O O Hf O O O O Hf O O Hf Hf Hf Hf Hf O Hf O O Hf Hf O O O O O O O O Hf O O Hf O Hf O O O O O Hf O O Hf O O O O O Hf O O O O Hf O Hf O O O Hf O Ag O Lu Ag O O Lu O Ag O O O O O Lu Lu Ag O O Ag Lu Ag Lu O", "tags": "111000101010110100111100010011000101110011101011010100111101110001110000212121122211121111122121111122212111222222222221211111122122211121121222111111111111111111111111", "positions_angstrom": [[7.442, 0.486, 10.055], [1.364, 7.746, 9.957], [9.735, 6.5, 13.645], [3.056, 2.138, 5.377], [9.836, 2.84, 7.67], [6.588, 8.017, 8.627], [9.048, 6.66, 12.22], [6.633, 6.939, 7.422], [2.81, 8.219, 9.416], [5.746, 5.693, 6.934], [7.646, 2.23, 13.504], [9.728, 3.36, 6.115], [9.926, 9.75, 10.272], [1.434, 2.227, 13.654], [7.892, 8.933, 8.472], [2.175, 10.443, 11.07], [4.562, 0.267, 6.544], [6.863, 2.815, 7.61], [6.891, 7.423, 11.695], [2.006, 5.235, 10.671], [6.897, 2.203, 12.018], [6.426, 7.448, 10.139], [1.737, 2.535, 6.211], [1.404, 1.349, 7.287], [3.181, 6.99, 6.79], [0.853, 6.183, 10.089], [0.522, 5.616, 8.619], [4.098, 9.515, 7.411], [10.173, 6.864, 15.204], [3.716, 9.481, 13.033], [2.936, 9.624, 8.563], [5.341, 8.984, 8.3], [10.031, 4.957, 6.241], [10.492, 5.42, 15.918], [1.696, 6.51, 6.389], [0.572, 0.276, 10.854], [3.802, 8.48, 10.674], [3.81, 6.877, 14.042], [3.284, 7.019, 8.425], [5.412, 4.876, 8.296], [3.669, 9.906, 11.458], [0.557, 1.558, 9.813], [7.528, 5.944, 12.112], [1.871, 3.975, 6.979], [10.357, 0.491, 14.972], [6.883, 3.196, 6.015], [10.49, 1.412, 13.673], [2.657, 2.734, 14.707], [3.531, 8.483, 6.288], [10.522, 0.56, 12.313], [0.426, 2.668, 5.255], [4.573, 8.284, 13.789], [5.512, 3.273, 8.41], [0.095, 1.511, 8.242], [10.028, 6.186, 11.029], [8.361, 8.141, 11.892], [7.493, 0.683, 13.988], [9.276, 2.499, 13.433], [6.562, 4.777, 5.886], [4.947, 0.42, 11.17], [1.152, 7.598, 15.175], [8.639, 10.113, 9.309], [9.449, 0.382, 8.145], [4.343, 6.039, 6.21], [8.344, 2.953, 5.407], [6.264, 1.384, 10.766], [5.63, 2.578, 9.856], [5.804, 7.976, 12.74], [0.892, 5.282, 7.081], [4.426, 1.811, 6.168], [4.299, 2.592, 7.591], [5.72, 2.302, 5.32], [7.779, 2.218, 24.186], [0.759, 3.207, 20.491], [2.526, 1.075, 24.605], [0.812, 8.391, 20.501], [4.279, 2.225, 24.186], [8.016, 4.365, 18.821], [9.495, 0.531, 19.279], [2.524, 6.328, 24.613], [0.776, 3.478, 22.607], [9.526, 8.768, 24.555], [6.03, 7.348, 20.741], [9.484, 9.842, 20.924], [4.183, 3.136, 20.48], [6.031, 1.075, 24.609], [9.485, 10.334, 17.373], [4.454, 9.762, 18.726], [2.422, 2.05, 20.632], [7.806, 3.189, 20.504], [5.994, 2.121, 20.674], [0.774, 6.004, 22.799], [4.274, 7.478, 24.183], [2.439, 0.578, 19.14], [9.527, 10.136, 23.077], [5.987, 5.821, 19.225], [7.741, 8.409, 20.542], [6.188, 4.633, 20.893], [9.534, 5.898, 19.397], [7.815, 6.942, 18.986], [9.524, 6.326, 24.616], [0.776, 2.221, 24.186], [6.028, 10.14, 23.08], [6.228, 1.094, 16.994], [6.026, 6.331, 24.613], [2.617, 9.885, 20.837], [5.963, 9.906, 20.942], [2.582, 7.363, 20.632], [7.779, 0.753, 22.788], [6.026, 3.517, 24.56], [9.527, 3.513, 24.569], [2.526, 10.142, 23.077], [2.523, 8.77, 24.549], [0.776, 8.73, 22.596], [7.777, 7.476, 24.185], [0.776, 0.757, 22.791], [9.526, 4.886, 23.094], [7.786, 3.476, 22.607], [6.023, 8.771, 24.555], [0.772, 9.743, 19.03], [4.277, 8.73, 22.597], [0.673, 1.847, 18.729], [2.621, 5.904, 19.135], [4.284, 4.524, 19.102], [9.558, 2.078, 20.732], [6.033, 0.652, 19.26], [2.812, 5.948, 17.181], [7.781, 8.725, 22.599], [4.275, 6.003, 22.8], [2.429, 4.592, 20.887], [4.28, 0.756, 22.793], [6.026, 4.891, 23.091], [2.528, 3.516, 24.561], [4.205, 1.73, 18.868], [9.525, 4.628, 20.967], [0.614, 4.494, 18.872], [0.775, 7.478, 24.183], [7.786, 1.782, 18.945], [4.328, 8.5, 20.416], [9.525, 1.07, 24.607], [9.526, 7.324, 20.824], [7.778, 6.002, 22.799], [2.524, 4.889, 23.09], [4.278, 3.478, 22.604], [7.55, 8.349, 17.155], [0.71, 7.001, 18.946], [8.212, 0.647, 16.007], [1.556, 3.563, 11.902], [2.348, 10.54, 17.112], [6.153, 5.279, 17.198], [0.627, 9.45, 16.463], [9.273, 7.985, 15.895], [5.297, 0.906, 13.827], [6.928, 3.229, 14.565], [4.382, 7.058, 18.93], [7.622, 9.736, 19.024], [1.905, 3.347, 15.988], [4.96, 8.89, 15.245], [10.66, 3.431, 17.075], [2.246, 5.653, 15.338], [3.106, 6.037, 12.242], [8.845, 2.6, 16.453], [3.646, 1.525, 15.061], [5.287, 6.964, 16.335], [6.982, 3.334, 17.006], [5.48, 4.867, 14.182], [4.354, 0.07, 16.538], [3.29, 4.054, 14.01]]}, "run_times": ["melt and quench of 2 cells with the learned potential PET-MAD, 64 runs (168 atoms): 2,308 to 5,326 s each on 4 vCPUs (AMD EPYC, Intel Xeon).", "r²SCAN relaxation, 125 runs (168 atoms): 147 to 1,434 s each on 16 vCPUs (AMD EPYC, Intel Xeon).", "HSE06 single point, 4 runs (168 atoms): 546 to 1,213 s each on 16 vCPUs (AMD EPYC, Intel Xeon)."]}